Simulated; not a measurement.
{"formula": "CsH2PO4", "space_group": "P2_1/m", "property": "the elastic constants, and the bulk, shear and Young's moduli", "method": {"name": "small strains, starting from the crystal as relaxed in r²SCAN+rVV10", "program": "our DFT code", "run_in": "r²SCAN+rVV10", "as_run": ["Our DFT code strained the relaxed crystal, in r²SCAN+rVV10."], "by_quantity": ["bulk modulus: r²SCAN+rVV10, Hill's mean"], "in_general": "The cell is strained slightly along each independent direction, its atoms are relaxed, and the elastic constants are read from the stresses, in the ground state's own method and magnetic order. The moduli are Hill's means for a dense polycrystal at 0 K. They say how a perfect crystal gives at first, and nothing of when it yields or breaks. Our DFT code, VASP or ABINIT gives the forces and stresses, and our own scripts fit the constants to them. Outside our DFT code they also relax the atoms, and they correct VASP's stress for its cutoff.", "caveats": ["In the real crystal, the H of each of the shortest hydrogen bonds lies in one of two places at random. Here it lies midway between them."]}, "notes": ["Our DFT code strained the relaxed crystal, in r²SCAN+rVV10."], "caution": "Some of these results are doubtful; see the notes after them.", "values": {"bulk_modulus_in_GPa": 27, "shear_modulus_in_GPa": 12, "Young's_modulus_in_GPa": 31}, "structure": {"cell": {"a": 4.884, "b": 6.207, "c": 7.721, "beta": 107.4}, "sites": [["Cs", "2e", 0.4842, 0.25, 0.737], ["H", "2a", 0, 0, 0], ["H", "2e", 0.6715, 0.25, 0.3592], ["P", "2e", 0.0236, 0.25, 0.2371], ["O", "2e", 0.3438, 0.25, 0.3204], ["O", "2e", 0.887, 0.25, 0.3985], ["O", "4f", 0.0895, 0.546, 0.8764]], "relaxed_in": "r²SCAN+rVV10", "starting_structure": "a calculated one from the Materials Project"}, "notes_on_the_results": {"notes": ["Elastic constants in GPa (atoms relaxed under strains of about 1%, x along a and y in the plane of a and b): C₁₁ = 87.6, C₁₂ = 17.1, C₁₃ = 10.7, C₂₂ = 40.6, C₂₃ = 16.4, C₃₃ = 43.5, C₄₄ = 10.0, C₅₅ = 6.0, C₆₆ = 11.7, C₁₅ = 4.6, C₂₅ = 0.1, C₃₅ = 5.0, C₄₆ = −2.2.", "A polycrystal, by Hill's mean: bulk modulus 27.0 GPa, shear modulus 11.9 GPa, Young's modulus 31.1 GPa, Poisson's ratio 0.31. The crystal is so anisotropic that the mean is only a rough guide, since Reuss's and Voigt's bounds put the shear modulus between 9.7 and 14.0 GPa."]}, "run_times": {"this_calculation": ["Our DFT code, r²SCAN+rVV10 relaxation in a fixed cell for the elastic constants, 9 runs (16 atoms, 90 k-points): from 8 s to 41 s (both of those: 6 steps) on 16 vCPUs, summing to 2.5 min."]}}